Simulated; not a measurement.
{"formula": "Cu2MnGeSe4", "space_group": "Pmn2_1", "property": "band gap", "method": {"name": "HSE06, without phonons or spin–orbit coupling", "program": "dft", "known_error": "In our tests on 44 magnetic insulators of 3d metals, HSE06 missed the measured gap, mostly an edge of absorption, by 0.7 eV on average, and was usually too wide."}, "notes": ["Whether the gap is direct is judged in the zone of the magnetic cell, which is twice as large as the crystal's primitive cell and folds its bands.", "HSE06 can hold up moments and open a false gap in a compound that is really a metal, as many with one d electron or a mixed valence are.", "The remaining notes are on the crystal's structure and ground state.", "r²SCAN can choose the wrong magnetic order, or give one to a crystal that really has none."], "structure": {"cell": {"a": 7.981, "b": 6.835, "c": 6.551}, "sites": [["Cu", "4b", 0.2489, 0.173, 0], ["Mn", "2a", 0, 0.3419, 0.4932], ["Ge", "2a", 0, 0.671, 0.9933], ["Se", "2a", 0, 0.3377, 0.881], ["Se", "2a", 0, 0.6884, 0.3602], ["Se", "4b", 0.241, 0.8423, 0.8661]], "relaxed_in": "r²SCAN", "starting_structure": "a calculated one from the Open Quantum Materials Database"}, "values": {"band_gap_eV": 1.32, "gap_type": "direct", "least_direct_gap_eV": 1.32}, "measured": ["Measured: band gap 1.48 eV."], "ground_state": {"method": "r²SCAN", "program": "dft", "energy_above_hull_meV_per_atom": 12, "band_gap_eV": 0.58, "magnetic_order": "antiferromagnetic"}, "run_times": {"this_property": ["HSE06 single point with band energies (32 atoms, 8 k-points, bands at 2 k-points, spin-polarised): 2.0 min on 32 vCPUs (AMD EPYC)."]}}